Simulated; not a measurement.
{"formula": "Cu10Fe2Sb4S13", "space_group": "I-42m", "property": "Mössbauer parameters", "of": {"nucleus": "121Sb"}, "method": {"name": "r²SCAN", "program": "dft", "known_error": "In our tests its isomer shifts missed 16 measured ones by 0.5 mm/s on average, and its quadrupole couplings missed 83 measured ones of various elements, three of them Sb's, by 10% in the median."}, "notes": ["The parameters are for atoms at rest. Velocities are for the γ ray of 37.13 keV. The coupling is eQVzz, for the ground level's tabulated quadrupole moment Q of −543 mb (Stone, IAEA, INDC(NDS)-0833, 2021).", "The hyperfine field rests on the calculated magnetic order, leaves out its orbital and dipolar parts, and isn't given as a value. At Sb in Pd₂MnSb it was 15% too large (Phys. Rev. C 13, OSTI 7362589).", "The isomer shift is against InSb, from the density at the nucleus by a straight line that is fitted to the measured shifts of 16 sites. In our tests that line put InSb itself at +0.47 mm/s, and not at zero. How well it ranks similar crystals hasn't been tested.", "Spin–orbit coupling is left out, which can move the gradients at and beside Sb. In our tests it moved some heavy elements' by next to nothing, and Bi's in Bi₂Se₃ by over half.", "The gradients are those of the magnetic state, whose order, uneven filling of the orbitals or slight distortion can give a site a gradient or an asymmetry that the structure's symmetry forbids.", "The remaining notes are on the crystal's structure and ground state.", "r²SCAN can choose the wrong magnetic order, or give one to a crystal that really has none."], "caution": "The crystal's structure or ground state is in some doubt; see the notes after the results.", "values": {"sites": {"Sb": {"isomer_shift_mm_per_s": -3.42, "quadrupole_coupling_mm_per_s": 10.45, "Vzz_1e21_V_per_m2": -23.8, "asymmetry": 0.35, "Vzz_axis": "at 54° to its shortest bond (to S)", "contact_hyperfine_field_T": null}}}, "structure": {"cell": {"a": 10.362, "c": 10.294}, "sites": [["Cu", "4d", 0, 0.5, 0.25], ["Cu", "8f", 0.2225, 0, 0], ["Cu", "8g", 0.252, 0, 0.5], ["Fe", "4e", 0, 0, 0.2263], ["Sb", "8i", 0.2277, 0.2277, 0.2326], ["S", "2a", 0, 0, 0], ["S", "8i", 0.1164, 0.1164, 0.6323], ["S", "16j", 0.1156, 0.3644, 0.8839]], "relaxed_in": "r²SCAN", "starting_structure": "a calculated one from the Materials Project"}, "ground_state": {"method": "r²SCAN", "program": "dft", "energy_above_hull_meV_per_atom": 71, "magnetic_order": "antiferromagnetic"}, "notes_on_the_results": {"notes": ["At Sb the calculation gives a contact hyperfine field of size 13.6 T.", "By Löwdin's projections, Sb's valence shell holds 1.77 s and 2.64 p electrons, of which the p orbital along the axis of Vzz holds 1.08 electrons, and the two across it 0.78 each on average. These counts move charge from anions to cations, so they compare only between sites with like neighbours, and to about 0.03 electron. In our tests such counts followed large changes of a gradient, but not always those of about 10%. In a few test crystals an s electron was worth about −19 mm/s of shift, and a p electron +1.", "The remaining notes are on the crystal's structure and ground state.", "Without a U, the gap in r²SCAN of a compound with moments on an open d shell can be several times too narrow."]}, "run_times": {"this_property": ["r²SCAN single point with electric field gradients (58 atoms, 36 k-points, spin-polarised): 2.5 min on 16 vCPUs (Intel Xeon).", "r²SCAN single point (58 atoms, 36 k-points, spin-polarised): 2.8 min on 16 vCPUs (Intel Xeon).", "Together these used 83 vCPU-minutes."]}}